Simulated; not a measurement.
{"formula": "Y6PtBi2", "space_group": "P-62m", "property": "magnetic ground state among collinear orders", "method": {"name": "r²SCAN+rVV10", "program": "dft", "known_error": "On metals with no moment on V to Ni or in an f shell in our tests, it told rightly whether a magnet has a net moment or is an antiferromagnet in 4 of 7, gave moments to 7 of 18 that have no magnetic order, and made weak magnets' moments several times too large. Its competing phases and elements may have used any of our builds. Put on one zero, their energies agreed within 0.13 meV per atom in nine of ten, but about one magnetic run in fifty ended in another state."}, "notes": ["The moments are spins alone, and a site's is that within a sphere whose radius is about 0.4 of its atom's shortest bond.", "A label such as Y1 counts that element's sites, in the structure's order.", "The values with spin–orbit coupling rest on a further run, with no atom moved and the spins started along c. All the others leave it out.", "The polarisation is averaged over about 0.1 eV.", "r²SCAN+rVV10 can give a metal moments that are too large, or that the real one lacks, and can choose the wrong order."], "caution": "Some of these results are doubtful; see the notes after them.", "structure": {"cell": {"a": 8.399, "c": 4.147}, "sites": [["Y", "3f", 0.3996, 0, 0], ["Y", "3g", 0.76, 0, 0.5], ["Pt", "1a", 0, 0, 0], ["Bi", "2d", "1/3", "2/3", 0.5]], "relaxed_in": "r²SCAN+rVV10", "starting_structure": "a calculated one from the Alexandria database"}, "values": {"magnetic_order": "ferromagnetic", "kind_of_order_is_decided_in_this_method": true, "net_moment_μB_per_formula_unit": 4.29, "magnetisation_T": 0.2, "site_moments_μB": {"Y1": 0.38, "Y2": 0.22, "Pt": 0.11, "Bi": -0.03}, "spin_polarisation_at_fermi_level_percent": 32, "with_spin_orbit": {"sizes_of_spin_moments_μB": {"Y": {"from": 0.23, "to": 0.39}}, "net_spin_moment_μB_per_formula_unit": 4.45}, "without_it_on_the_same_k_points": {"sizes_of_spin_moments_μB": {"Y": {"from": 0.23, "to": 0.39}}, "net_spin_moment_μB_per_formula_unit": 4.46}, "list_of_orders": [{"order": "parallel spins", "energy_meV_per_magnetic_atom": 0}, {"order": "spins opposed in 2/3 of the Y2–Y2 pairs at 5.65 Å (0.2 μB on only 2/3 of the Y)", "energy_meV_per_magnetic_atom": 19.4}, {"order": "parallel spins (no moment on Y)", "energy_meV_per_magnetic_atom": 54}, {"order": "no moments", "energy_meV_per_magnetic_atom": 57}]}, "ground_state": {"method": "r²SCAN+rVV10", "program": "dft", "energy_above_hull_meV_per_atom": 9}, "notes_on_the_results": {"notes": ["By their coarse meshes of k-points, the list's energies can be several meV off.", "This is the lowest state found from eight collinear starts. The list's distances and energies, per Y, are from rougher runs with fewer k-points, on the structure relaxed from parallel spins. With the two compared states relaxed and with the full k-points, the best other state lies 18.4 meV per Y higher."]}}